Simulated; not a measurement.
{"material": "amorphous In₇₃Zn₂₇ oxide", "family": "amorphous oxide semiconductors", "design": {"base": "In", "second": "Zn", "second_percent": 27, "third": null, "third_percent": 0, "fourth": null, "fourth_percent": 0}, "nominal_atomic_percent": {"In": 30.87, "O": 57.72, "Zn": 11.42}, "method": "One cell of this glass, which learned potentials quenched from the melt and DFT then relaxed. One cell's values scatter about the glass's. Springs kept the hot anions from pairing. So fast a quench leaves more disorder than a real glass has, and the composition may really crystallise or unmix. VASP then calculated the cells in r²SCAN+rVV10 at one k-point, without spin. A cell counts as relaxed if no force is over 0.15 eV/Å. A learned potential proposes how the ions follow a strain or a field, and directions in which it slides are pinned. That can leave one cell's modulus a fifth too high. The moduli are Voigt's averages, an upper bound. Neighbours are counted within 1.32 times the cation's usual distance to its three nearest anions, and their means are over the cations. The mean bond length averages each kind of bond's median. The formation energy is from the elements' crystals and molecules, whose runs had their own cutoff and k-meshes, with no correction. The electrons' responses are plain r²SCAN's. ε∞ is from our DFT code, by perturbation theory on a 3×3×3 mesh, with the cells as VASP had relaxed them. The ions' part of κ is VASP's, with Born charges from a finite field at one k-point. The spectrum is VASP's, of independent electrons on a 3×3×3 mesh, with the empty bands raised by HSE06's shift. Tauc's line is fitted where α is 30,000 to 200,000 per cm, and no gap is given where it ends well below the cells' lowest transitions. The index is at 633 nm, from our DFT code's ε∞, with that spectrum's dispersion.", "check_against_measurements": {"summary": "Against measurements on dense films and bulk glasses of oxides and oxynitrides, this method's mean error, and its root-mean-square error in a change, were: density 1% low and 5% (45 cases); Young's modulus 18% low and 21% (29 cases); index 1% high and 3% (34 cases); dielectric constant κ 3% low and 37% (76 cases); Tauc gap 13% low and 23% (31 cases, and 1 with no value). Over amorphous materials of all sorts, they were 1% high and 2% for 50 bond lengths, and 1% high and 13% for 53 coordination numbers. No formation energy or thermal conductivity was compared. Those cases had ε∞ from VASP's finite field at one k-point, so the index and κ with our DFT code's ε∞ haven't been compared with measurements.", "properties": {"density": {"bar": "met", "least_change_taken_as_resolved": "12%"}, "Young's modulus": {"bar": "missed, with an error in a change of 21% (23% among films), against a bar of 11% and 64% for predicting no change", "least_change_taken_as_resolved": "26%"}, "refractive index": {"bar": "missed, with an error in a change of 4.1% among films, against a bar of 3.5% and 19% for predicting no change", "least_change_taken_as_resolved": "7%"}, "dielectric constant κ": {"bar": "missed, with an error in a change of 37% (45% among films), against a bar of 15% and 90% for predicting no change", "least_change_taken_as_resolved": "57%"}, "mean bond length": {"bar": "missed, with an error in a change of 2.7% among films, against a bar of 2% and 22% for predicting no change", "least_change_taken_as_resolved": "4%"}, "mean coordination number": {"bar": "missed, with an error in a change of 13% (15% among films), against a bar of 10% and 69% for predicting no change", "least_change_taken_as_resolved": "17%"}}}, "atoms_in_the_cell": {"In": 30, "O": 56, "Zn": 11}, "density_g_per_cm3": 6.692, "youngs_modulus_gpa": 98.507, "mean_coordination": 5.268, "mean_bond_length_angstrom": 2.128, "formation_energy_ev_per_atom": -1.702, "static_dielectric_constant": 15.881, "refractive_index": 2.257, "bulk_modulus_gpa": 101.749, "shear_modulus_gpa": 36.794, "electronic_dielectric_constant": 4.662, "hse06_gap_between_levels_at_gamma_ev": 1.979, "failures": [], "structure_from_the_learned_potential": {"cubic_cell_side_angstrom": 10.834, "positions_angstrom": {"In": [[2.454, 7.638, 8.273], [8.517, 2.024, 2.418], [8.206, 7.254, 0.619], [4.895, 8.062, 5.678], [10.486, 9.951, 3.357], [9.509, 4.48, 4.31], [9.826, 4.31, 0.528], [4.027, 2.997, 5.499], [2.798, 4.232, 0.319], [9.046, 0.085, 6.174], [5.906, 0.79, 0.688], [3.488, 1.392, 9.046], [6.366, 5.021, 2.311], [9.757, 4.588, 7.468], [0.846, 10.395, 8.906], [6.767, 5.446, 7.084], [4.665, 6.919, 10.418], [6.639, 9.649, 9.043], [0.407, 6.721, 2.749], [6.097, 4.026, 10.24], [9.886, 7.795, 8.268], [1.13, 9.073, 5.859], [3.236, 0.291, 3.669], [9.111, 10.193, 0.536], [8.652, 1.679, 9.268], [7.92, 7.722, 4.308], [5.657, 8.688, 2.196], [1.046, 1.327, 1.046], [2.949, 9.452, 0.816], [0.924, 2.153, 6.183]], "O": [[9.007, 9.375, 4.783], [2.732, 5.865, 9.517], [7.571, 0.216, 10.354], [0.934, 8.415, 3.877], [3.339, 9.656, 5.149], [9.979, 2.446, 7.78], [0.759, 7.146, 6.88], [4.767, 5.227, 0.762], [5.795, 3.602, 6.352], [4.38, 1.392, 7.056], [3.98, 3.309, 9.641], [5.143, 0.347, 9.641], [3.473, 6.83, 6.578], [2.29, 9.669, 7.569], [4.954, 1.539, 4.045], [4.51, 10.491, 1.861], [9.532, 6.454, 3.924], [7.598, 5.202, 0.487], [10.109, 0.69, 2.07], [8.282, 4.337, 6.007], [5.492, 5.618, 8.776], [8.046, 1.338, 4.714], [5.436, 9.115, 7.435], [3.538, 8.524, 9.895], [7.668, 3.728, 3.351], [6.989, 7.047, 2.506], [0.711, 8.174, 9.571], [7.614, 0.459, 7.66], [1.61, 1.571, 8.101], [7.3, 0.267, 2.188], [0.904, 3.153, 0.074], [9.372, 8.712, 1.89], [6.234, 8.304, 0.13], [5.875, 2.793, 1.181], [2.695, 2.727, 1.902], [8.744, 2.607, 0.382], [10.297, 9.672, 7.409], [8.576, 6.277, 7.866], [10.363, 0.532, 10.149], [7.156, 3.101, 8.745], [6.102, 9.177, 4.199], [10.711, 4.878, 9.317], [2.715, 4.053, 6.741], [2.257, 0.26, 10.445], [1.845, 5.86, 1.309], [2.293, 2.152, 4.555], [0.229, 0.305, 5.287], [3.82, 7.744, 1.929], [10.44, 3.564, 2.67], [1.796, 5.478, 3.915], [0.185, 4.108, 5.782], [1.755, 10.538, 2.286], [8.572, 8.595, 9.766], [6.502, 6.751, 5.503], [4.604, 4.601, 3.469], [10.139, 6.32, 0.899]], "Zn": [[4.024, 10.357, 6.919], [7.154, 2.973, 5.163], [0.63, 2.976, 9.047], [3.745, 4.794, 8.161], [0.893, 6.398, 10.427], [3.352, 6.011, 2.742], [1.834, 5.662, 5.882], [1.53, 3.603, 3.283], [6.19, 1.887, 7.573], [6.553, 0.236, 4.012], [4.515, 2.833, 2.57]]}}, "structure_relaxed_by_dft": {"cubic_cell_side_angstrom": 10.788, "positions_angstrom": {"In": [[2.484, 7.615, 8.269], [8.23, 1.948, 2.294], [8.185, 7.229, 0.635], [4.849, 7.978, 5.641], [10.413, 9.945, 3.336], [9.472, 4.404, 4.259], [9.808, 4.292, 0.556], [4.017, 3.058, 5.413], [2.796, 4.213, 0.323], [9.026, 0.124, 6.139], [5.787, 0.703, 0.617], [3.46, 1.4, 8.979], [6.342, 5.067, 2.386], [9.72, 4.592, 7.405], [0.862, 10.366, 8.871], [6.73, 5.395, 7.078], [4.668, 6.884, 10.457], [6.634, 9.584, 8.966], [0.4, 6.685, 2.762], [6.125, 3.995, 10.245], [9.877, 7.761, 8.232], [1.145, 9.05, 5.833], [3.174, 0.308, 3.645], [9.081, 10.132, 0.493], [8.611, 1.681, 9.197], [7.887, 7.671, 4.356], [5.691, 8.758, 2.195], [0.979, 1.344, 1.046], [2.856, 9.379, 0.831], [0.953, 2.168, 6.151]], "O": [[8.948, 9.348, 4.774], [2.744, 5.826, 9.509], [7.529, 0.226, 10.301], [0.897, 8.385, 3.874], [3.298, 9.595, 5.101], [9.938, 2.442, 7.708], [0.775, 7.119, 6.882], [4.773, 5.156, 0.831], [5.763, 3.596, 6.337], [4.329, 1.407, 6.984], [4.021, 3.277, 9.639], [5.121, 0.328, 9.493], [3.49, 6.74, 6.606], [2.314, 9.629, 7.544], [4.928, 1.52, 4.035], [4.382, 10.465, 1.846], [9.475, 6.398, 3.921], [7.573, 5.188, 0.543], [9.952, 0.742, 2.062], [8.251, 4.295, 5.965], [5.5, 5.601, 8.802], [7.987, 1.32, 4.644], [5.435, 9.047, 7.366], [3.551, 8.489, 9.887], [7.632, 3.699, 3.315], [6.974, 7.067, 2.516], [0.734, 8.183, 9.569], [7.577, 0.465, 7.601], [1.591, 1.557, 8.061], [7.123, 0.07, 2.169], [0.909, 3.16, 0.058], [9.387, 8.676, 1.865], [6.231, 8.303, 0.13], [5.98, 2.674, 1.213], [2.719, 2.693, 1.876], [8.686, 2.621, 0.338], [10.268, 9.649, 7.375], [8.537, 6.294, 7.755], [10.32, 0.555, 10.099], [7.134, 3.118, 8.687], [6.044, 9.109, 4.242], [10.655, 4.889, 9.256], [2.694, 4.0, 6.745], [2.252, 0.283, 10.419], [1.862, 5.848, 1.326], [2.285, 2.158, 4.511], [0.233, 0.333, 5.242], [3.879, 7.709, 1.912], [10.486, 3.647, 2.607], [1.837, 5.493, 3.936], [0.198, 4.102, 5.731], [1.652, 10.495, 2.279], [8.548, 8.547, 9.707], [6.437, 6.642, 5.451], [4.586, 4.527, 3.526], [10.108, 6.308, 0.897]], "Zn": [[4.037, 10.321, 6.852], [7.11, 2.947, 5.135], [0.628, 2.99, 8.984], [3.761, 4.777, 8.133], [0.9, 6.388, 10.403], [3.363, 6.01, 2.758], [1.821, 5.628, 5.897], [1.576, 3.63, 3.257], [6.134, 1.881, 7.542], [6.474, 0.204, 4.075], [4.549, 2.785, 2.525]]}}, "run_times": ["melt and quench on the learned potential PET-MAD-S 1.6, 6 runs (97 to 99 atoms): 2,099 to 8,971 s each on 16 vCPUs (AMD EPYC, Intel Xeon).", "r²SCAN response to a field in our DFT code, 4 runs (97 atoms): 26 to 34 s each on one H100."]}